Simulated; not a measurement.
{"property": "capture of carriers at a defect's level", "host": "monoclinic HfO₂", "formula": "HfO2", "space_group": "P2_1/c", "defect": "Ba on a site of Hf next to Sn on a site of Hf", "symbol": "Ba_Hf–Sn_Hf", "level": "(0/-1)", "series": ["Capture at the levels of Ba_Hf–Sn_Hf in monoclinic HfO₂", "Capture at the (0/-1) level of Ba_Hf in monoclinic HfO₂, alone and with a neighbouring defect", "Capture at the (0/-1) level of Sn_Hf in monoclinic HfO₂, alone and with a neighbouring defect"], "method": "Every value is calculated by DFT, and not measured, in our plane-wave PAW DFT code. Each is under its method's name: the screened hybrid HSE06; DD-r²SCAN, which is r²SCAN with a share of 1/ε∞ = 0.22 of unscreened exact exchange; the middle-range hybrid HISS; or plain r²SCAN, whose gap is too narrow. The cell has 144 sites, on r²SCAN's lattice, with one mean-value k-point and smooth cutoffs centred on 510 eV (HSE06 and HISS) and 540 eV (DD-r²SCAN and r²SCAN). Each charge's start came from a search of many sites, shapes and spins in r²SCAN and HSE06, on an earlier build. HSE06 relaxed those starts. To find two states that a downhill path joins, one charge's structure is then given the other charge and relaxed. Each method relaxed both states at those spins, and followed each along the line through the minima, with closed shells kept unpolarised. Lower electronic states were searched for at both minima's structures, and not at the other points. The points take a looser SCF tolerance than the default, which moved a test's energy by under 0.2 meV. Where the carrier leaves its orbital on the defect, the difference of the two curves is extended as a straight line. Levels have Kumagai and Oba's correction (Phys. Rev. B 89, 195205), and count from that method's own band edges. The ions beyond the cell are added, as a second vibration that a point charge displaces, to the relaxation energies, Huang–Rhys factors, light, barriers and cross-sections. Cross-sections follow Alkauskas, Yan and Van de Walle (Phys. Rev. B 90, 075202), on each method's anharmonic curves. All take HSE06's electron–phonon coupling with the bands within 26 meV of the edge, uncorrected for the cell's charge, and a point charge's Sommerfeld factor at HSE06's harmonic mean mass. That analysis is by our own code. There is no spin–orbit coupling, dispersion term, vibrational entropy or narrowing of the gap by vibrations.", "lab_check": {"result": "This kind missed most of the marks that were set before it was compared with measurements. Only its levels passed. The figures are HSE06's, mostly for Si, Ge and GaN, and no gate oxide or silicon nitride was checked.", "levels": "Passed in HSE06 and DD-r²SCAN, and missed in the other two. 55 of 57 were found, and missed by 0.13 eV on average (10% of the gap), and by up to 0.67. DD-r²SCAN's missed by 0.13, HISS's by 0.18 and r²SCAN's by 0.28. Differences within a host missed by 0.14 eV, which is 90% of their mean size, though those over 0.2 eV had the right sign in 93% of pairs. The only three in oxides (Ga₂O₃ and ZnO) were all about 0.4 eV too shallow (34 to 71% of their depth). HSE06's gaps of GaN and AlN are 8% too narrow, and the other hybrids' 5 to 16% too wide. Oxides' gaps may be further off.", "relaxation_energies": "Missed. 20 were too large by 0.17 eV on average (53% of the measured mean), as an offset and not a factor, and the other hybrids' were larger still. In GaN about 0.07 eV of that comes from how the measured ones are defined. Changes within a host were good to 28%, and those over 0.1 eV had the right sign in 96% of pairs. Ten phonon energies were 37% too low, largely as they leave out the ions beyond the cell.", "light": "Missed. All 16 energies were too low, by 0.45 eV on average (17%; DD-r²SCAN's missed by 12% and HISS's by 11%) and by up to 1.3 in ZnO, though changes over 0.2 eV within a host all had the right sign. Ten widths in GaN were within 11% on average, but their order was unreliable.", "cross_sections": "Missed badly. 30 of 44 got a value. The 16 that release under three times their relaxation energy were off by a median factor of 10, and by up to 10⁵. The other 14 were off by a median factor of about 6,000, and by up to 10¹⁰ or more, nearly all too low, as were all 7 at attractive centres.", "barriers": "Missed. The cross-sections' own had a value for only 11, which missed by 0.02 eV on average, or as much as their size. Of the 16 classical barriers on the curves, 8 were under 0.1 eV, and the rest were 0.12 to 2.3 eV. So a high barrier or a small cross-section here doesn't show that the real capture is slow."}, "known_error": "A random sample, of 69 levels of 25 defects, was repeated in HSE06 in a cell about twice as large, at one k-point. In gaps over 2 eV the levels moved by 0.3% of the gap on average, the relaxation energies by 1.5% of their mean and the barriers by 5% of theirs. In narrower gaps those were 1.3%, 7% and 27%, the last mostly in a few cases. Cross-sections typically moved under twofold, but at worst by over 10⁵ (in Ge). By the later, fuller set of those repeats, about one in nine distances between the minima, and one in seven Huang–Rhys factors, moved by 10% or more. Searching 26 crossings in all coordinates changed their barriers by about 20% of their mean, and lowered 5 by over 0.1 eV. In a small cell, VASP's HSE06 repeated 172 sums of the two relaxation energies to 0.3% of their mean in the wider gaps, and to 0.5% in the narrower. In one more it ended in another electronic state, and was 55% higher. A barrier that rests on an extended curve is rough. Searching 61 defects again, with three times the random moves, found a lower state at 7 of their 183 stable charges (4%).", "definitions": "Q is the mass-weighted distance along the straight line from the higher charge's minimum (x = 0) to the lower's (x = 1). A charge's relaxation energy is its energy at the other's structure above its own minimum. Its phonon energy is from the cell's curvature along Q about that minimum, and its Huang–Rhys factor counts the phonons in its relaxation. A barrier on the curves is the least classical energy at which the two states meet, with the carrier at its band's edge. Tunnelling or a crossing off the line can make a real activation energy far lower, and a repulsive centre's field adds to it. Marcus's is (released − λ)²/4λ, for the mean relaxation energy λ, where the two are within twofold. A capture is inverted if it releases more than the final charge's relaxation energy. Light's energies are vertical ones, between the level and that band's edge. They're given where they lie in the gap and both charges keep the carrier on the defect, and don't show that it glows. A width is at half height, for a Gaussian. It takes one vibration along the line for all those in the cell, and so is narrower than they would give wherever soft and stiff ones both take part. A cross-section is for direct capture by many phonons alone, into one final structure, and is the coefficient over √(3kT/m), with the density-of-states mass. It leaves out capture through excited or hydrogen-like states, other vibrations, Auger capture and light, so a real one can be far larger. The carrier is taken to be in its band, though many oxides trap holes by themselves. A host's atom between the sites, with an empty site beside it, has sometimes just swung aside by about 1 Å, with its bonds whole. A small v is a vacancy.", "notes_with_values_in_HSE06_unless_they_name_another_method": ["In this host HSE06 traps a hole with no defect, about 0.11 eV from its band's edge. So a defect binds one only by as much as its level is deeper than that.", "Some of these results are doubtful; see the notes after them."], "band_gap_eV": {"HSE06": 5.72, "DD-r²SCAN": 6.58, "HISS": 6.58, "r²SCAN": 4.59}, "level_above_valence_band_eV": {"HSE06": 1.71, "DD-r²SCAN": 2.02, "HISS": 2.33, "r²SCAN": 0.75}, "distance_between_the_minima_u½Å": {"HSE06": 4.1, "DD-r²SCAN": 4.02, "HISS": 3.97, "r²SCAN": 4.26}, "longest_move_of_an_atom_Å": {"HSE06": 0.38, "DD-r²SCAN": 0.37, "HISS": 0.37, "r²SCAN": 0.39}, "part_of_each_relaxation_energy_from_ions_beyond_the_cell_eV": 0.28, "states": [{"charge": 0, "net_spin_μB": 0, "structure_in_HSE06": "One Ba lies 0.59 Å from a 7-fold site of Hf, with 9 O at 2.35 to 3.36 Å. One Sn lies 0.43 Å from a 7-fold site of Hf, with 6 O at 1.98 to 2.15 Å. One O lies between the sites, with 1 O at 1.44 Å, 1 Sn at 2.06 Å, 2 Hf at 2.14 to 2.79 Å and 1 Ba at 2.68 Å. A 3-fold site of O is empty, 1.51 Å from the Ba, 2.41 Å from the Sn and 1.19 Å from the O.", "relaxation_energy_eV": {"HSE06": 2.26, "DD-r²SCAN": 2.38, "HISS": 2.87, "r²SCAN": 1.29}, "phonon_energy_meV": {"HSE06": 55, "DD-r²SCAN": 56, "HISS": 61, "r²SCAN": 48}, "Huang_Rhys_factor": {"HSE06": 39.0, "DD-r²SCAN": 41.0, "HISS": 46.0, "r²SCAN": 25.0}}, {"charge": -1, "net_spin_μB": 1, "structure_in_HSE06": "One Ba lies 0.44 Å from a 7-fold site of Hf, with 8 O at 2.36 to 3.22 Å. One Sn lies 0.30 Å from a 7-fold site of Hf, with 6 O at 1.98 to 2.15 Å. Those two atoms are 3.68 Å apart. Of the host's other atoms, these have drawn together: Hf–O from 3.57 to 2.85 Å.", "relaxation_energy_eV": {"HSE06": 4.07, "DD-r²SCAN": 4.24, "HISS": 4.51, "r²SCAN": 3.74}, "phonon_energy_meV": {"HSE06": 34, "DD-r²SCAN": 35, "HISS": 37, "r²SCAN": 31}, "Huang_Rhys_factor": {"HSE06": 110.0, "DD-r²SCAN": 120.0, "HISS": 120.0, "r²SCAN": 120.0}}], "electron_capture": {"reaction": "Ba_Hf–Sn_Hf(0) + e⁻ → Ba_Hf–Sn_Hf(-1)", "centre": "neutral", "energy_released_eV": {"HSE06": 4.0, "DD-r²SCAN": 4.56, "HISS": 4.24, "r²SCAN": 3.84}, "barrier_rests_on_an_extended_curve_in": "HSE06, DD-r²SCAN and HISS", "barrier_on_the_curves_eV": {"HSE06": 0.0, "DD-r²SCAN": 0.01, "HISS": 0.0, "r²SCAN": 0.0}, "Marcus's_barrier_eV": {"HSE06": 0.06, "DD-r²SCAN": 0.12, "HISS": 0.02}, "emitted_light_eV": {"DD-r²SCAN": 0.32, "r²SCAN": 0.1}, "no_cross_section": "No usable electron–phonon coupling was obtained."}, "hole_capture": {"reaction": "Ba_Hf–Sn_Hf(-1) + h⁺ → Ba_Hf–Sn_Hf(0)", "centre": "attractive", "energy_released_eV": {"HSE06": 1.71, "DD-r²SCAN": 2.02, "HISS": 2.33, "r²SCAN": 0.75}, "barrier_rests_on_an_extended_curve_in": "r²SCAN", "barrier_on_the_curves_eV": {"DD-r²SCAN": 0.04, "HISS": 0.06, "r²SCAN": "0.2 to 0.3, by where the extension begins"}, "Marcus's_barrier_eV": {"HSE06": 0.17, "DD-r²SCAN": 0.13, "HISS": 0.13}, "absorbed_light_that_frees_the_carrier_eV": {"DD-r²SCAN": 6.26, "r²SCAN": 4.48}, "doubts_on_the_cross_section": "The coupling was taken at a minimum beyond the stretch over which the curves follow one orbital, so it may be another orbital's. An attractive centre often captures much faster through its hydrogen-like states.", "direct_multiphonon_cross_section_at_300_K_cm²": {"HSE06": 1.6e-15, "DD-r²SCAN": 1.3e-14, "HISS": 4.7e-15}, "its_range_among_the_hybrids_in_decades": 0.9, "in_HSE06": {"coupling_eV_per_u½Å": 0.0071, "coupling_taken_at": "Ba_Hf–Sn_Hf(0)", "Sommerfeld_factor_at_300_K": 15.0, "coefficient_at_300_K_cm³_per_s": 1e-08, "cross_section_cm²": {"150 K": 1e-15, "450 K": 2.1e-15}, "its_activation_energy_near_300_K_eV": 0.02}}, "agreement_between_methods": {"the_level_lies": {"in the gap's lower half": "HSE06, DD-r²SCAN, HISS and r²SCAN"}, "the_lower_barrier_on_the_curves_is": {"the electron's": "HSE06 and HISS", "neither, within 0.05 eV or both too high": "DD-r²SCAN"}, "the_electron's_capture_is": {"not inverted": "HSE06 and HISS", "inverted": "DD-r²SCAN and r²SCAN"}, "the_hole's_capture_is": {"not inverted": "HSE06, DD-r²SCAN, HISS and r²SCAN"}, "range_of_λ_among_the_hybrids_as_percent_of_its_mean": 15}, "atoms_in_HSE06": {"orbital_that_takes_the_carrier": "By Löwdin's projections at x = 0.5 and one k-point, which can make like atoms differ, it has 44% on O2 (mostly p) and 42% on O1 (mostly p), and 2% on the half of the atoms that is furthest from the defect.", "bonds_and_near_distances_that_change_most_Å_from_0_to_-1": ["O2–O1 1.441 → 2.048", "Ba1–O1 2.684 → 2.464", "O5–Ba1 3.024 → 3.216", "O2–Hf2 2.251 → 2.109", "O12–Ba1 2.838 → 2.715", "O3–Ba1 3.357 → 3.478"], "columns": "atom | place at x = 0, in Å from the defect's middle | move to x = 1, in Å | moments at x = 0 and 1, in μB | Bader charges likewise", "nearest_atoms": ["Ba1 | -1.52 1.09 -0.14 | -0.14 0.07 0.00 | 0.00 0.03 | 1.58 1.57", "Sn1 | 0.95 -1.49 -0.73 | -0.02 0.09 0.08 | 0.00 0.01 | 2.60 2.61", "O1 | 0.83 0.05 0.62 | -0.28 0.17 -0.20 | 0.00 0.41 | -0.76 -1.10", "O2 | 2.10 0.04 1.30 | 0.22 0.02 0.14 | 0.00 0.50 | -0.73 -1.05", "O3 | -0.91 -2.17 -0.70 | 0.01 -0.02 -0.02 | 0.00 0.00 | -1.36 -1.36", "O4 | 2.04 -2.82 -1.73 | -0.03 0.04 0.04 | 0.00 0.00 | -1.39 -1.39", "O5 | 0.06 -0.42 -2.23 | 0.03 -0.04 -0.07 | 0.00 0.00 | -1.37 -1.37", "O6 | 1.64 -2.55 0.89 | -0.01 0.01 0.03 | 0.00 0.00 | -1.39 -1.39", "Hf1 | 0.47 1.11 2.46 | 0.07 -0.09 -0.10 | 0.00 0.00 | 2.71 2.73", "O7 | 2.47 -0.14 -1.42 | 0.02 0.01 -0.01 | 0.00 0.00 | -1.40 -1.40", "O8 | -0.81 3.24 -0.74 | 0.00 0.02 -0.01 | 0.00 0.00 | -1.34 -1.34", "O9 | -2.83 -0.24 -1.63 | -0.02 -0.02 -0.03 | 0.00 0.00 | -1.38 -1.39", "O10 | -1.19 2.07 2.18 | 0.06 0.01 -0.03 | 0.00 0.00 | -1.34 -1.34", "O11 | -3.20 -0.29 1.22 | -0.03 -0.02 0.02 | 0.00 0.00 | -1.39 -1.39", "O12 | -3.61 2.59 1.06 | -0.02 0.00 0.00 | 0.00 0.00 | -1.39 -1.40", "Hf2 | 2.73 -1.67 2.63 | 0.01 0.03 0.00 | 0.00 0.01 | 2.76 2.76"]}, "curves_in_HSE06": {"columns": "x | Q in u½Å | the cell's energy in eV above its own minimum, of Ba_Hf–Sn_Hf(0) | of Ba_Hf–Sn_Hf(-1). Brackets mark a point that the curve leaves out, as one charge's electrons are changing their state there or before it, and a dash one that wasn't obtained.", "points": ["-0.51 | -2.09 | 2.658 | –", "-0.40 | -1.65 | 1.447 | –", "-0.28 | -1.17 | 0.631 | –", "-0.19 | -0.77 | 0.247 | (4.262)", "0.00 | 0.00 | 0.000 | (3.790)", "0.25 | 1.03 | 0.283 | 1.974", "0.50 | 2.05 | 0.884 | 0.760", "0.75 | 3.08 | 1.513 | 0.165", "1.00 | 4.10 | 1.972 | 0.000", "1.22 | 5.01 | (2.243) | 0.105", "1.54 | 6.33 | (2.587) | 0.550", "1.91 | 7.82 | (3.138) | 1.340", "2.35 | 9.64 | – | 2.580"]}, "host_crystal": {"primitive_cell_Å": ["5.1136 0.0000 -0.0068", "0.0000 5.1816 0.0000", "-0.8647 0.0000 5.2237"], "supercell_matrix": [[-1, 2, -1], [1, 2, 1], [2, -1, -1]], "nearest_image_Å": 12.4, "means_over_directions_in_r²SCAN": {"optical_permittivity": 4.55, "static_permittivity": 17.6, "mean_longitudinal_optical_phonon_meV": 83}, "masses_of_one_band_and_valley_in_HSE06": {"electron": {"density_of_states": 1.6, "harmonic_mean": 1.3}, "hole": {"density_of_states": 3.1, "harmonic_mean": 2.7}}}, "notes_on_the_results": {"notes_with_values_in_HSE06_unless_they_name_another_method": ["At the other charge's structure Ba_Hf–Sn_Hf(0) has a lower electronic state than the one whose values are given: by 0.53 eV in HSE06 (net spin 0 μB), 0.64 eV in DD-r²SCAN (net spin 0 μB), 0.65 eV in HISS (net spin 2 μB) and 0.37 eV in r²SCAN (net spin 2 μB).", "In HSE06 and HISS the carrier changes its orbital on the defect between the minima. The curves keep to one orbital, so barriers beyond that change are less sure.", "In r²SCAN the relaxation energy of Ba_Hf–Sn_Hf(0) is from a calculated point that the curves leave out, where the carrier has partly spread. The extended curve passes above it, at 1.51 eV, since the spreading lowers that point and the extension can overshoot."]}, "run_times": ["HSE06 relaxation and search for lower electronic states in our DFT code, 3 runs (144 atoms): 30 to 48 s each on one H100.", "HSE06 in our DFT code: both charges' relaxations, the points of both curves, and the searches for lower electronic states (144 atoms): 280 s on one H100.", "HSE06 relaxation of the perfect supercell, and band edges in the primitive cell, in our DFT code (144 atoms): 19 s on one H200.", "HSE06 electron–phonon couplings with the band edges in our DFT code (144 atoms): 74 s on one H100.", "DD-r²SCAN in our DFT code: both charges' relaxations, the points of both curves, and the searches for lower electronic states (144 atoms): 316 s on one H100.", "DD-r²SCAN relaxation of the perfect supercell, and band edges in the primitive cell, in our DFT code (144 atoms): 17 s on one H200.", "HISS in our DFT code: both charges' relaxations, the points of both curves, and the searches for lower electronic states (144 atoms): 392 s on one H100.", "HISS relaxation of the perfect supercell, and band edges in the primitive cell, in our DFT code (144 atoms): 49 s on one H200.", "r²SCAN in our DFT code: both charges' relaxations, the points of both curves, and the searches for lower electronic states (144 atoms): 1,392 s on 32 vCPUs (AMD EPYC 9755).", "r²SCAN relaxation of the perfect supercell, and band edges in the primitive cell, in our DFT code (144 atoms): 20 s on 32 vCPUs (AMD EPYC)."]}